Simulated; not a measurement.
{"formula": "CaRhF6", "space_group": "R-3", "property": "electronic permittivity and Born charges", "method": {"name": "HSE06 perturbation theory, with the ions held, on the structure from r²SCAN, in its magnetic order", "program": "dft", "known_error": "In our tests of HSE06 on 15 magnetic insulators, beside four in which it gave no value or didn't finish, the electronic permittivity was typically 6% from the measured one, and no crystal's mean error was much over 10%, except in two compounds of Eu, whose values were 20 and 51% too high, but no tested crystal had a moment on a 4d or 5d metal."}, "notes": ["The indices and the reflectance, at normal incidence, hold well below the gap and above the vibrations, and the polarisability is by Clausius and Mossotti's relation. A single permittivity is a mean over directions, and the single index and the reflectance follow from the mean electronic permittivity. The principal indices are listed lowest first, and the birefringence is their spread.", "Tensors have x along a and y in the plane of a and b, and a Born tensor is that of the atom at its site's listed position, with a row for each direction of the field.", "The structure's stability wasn't tested in HSE06.", "The remaining notes are on the crystal's structure and ground state.", "r²SCAN can choose the wrong magnetic order, or give one to a crystal that really has none."], "caution": "Some of these results are doubtful; see the notes after them.", "values": {"electronic_permittivity": 2.39, "refractive_index": 1.55, "principal_refractive_indices": [1.541, 1.541, 1.56], "birefringence": 0.019, "reflectance_below_the_gap": 0.046, "electronic_polarisability_Å3_per_formula_unit": 8.83, "electronic_permittivity_tensor": [[2.38, 0, 0], [0, 2.38, 0], [0, 0, 2.43]], "born_charges_e": [{"site": "Ca", "mean": 2.71, "tensor": [[2.59, 0.44, 0], [-0.44, 2.59, 0], [0, 0, 2.93]]}, {"site": "Rh", "mean": 3.58, "tensor": [[3.55, -0.17, 0], [0.17, 3.55, 0], [0, 0, 3.63]]}, {"site": "F", "mean": -1.05, "tensor": [[-0.99, 0.45, -0.53], [0.54, -1.05, 0.58], [-0.57, 0.52, -1.09]]}]}, "structure": {"cell": {"a": 5.253, "c": 14.627}, "sites": [["Ca", "3a", 0, 0, 0], ["Rh", "3b", 0, 0, 0.5], ["F", "18f", -0.0042, 0.2928, 0.4231]], "relaxed_in": "r²SCAN", "starting_structure": "a calculated one from the Materials Project"}, "ground_state": {"method": "r²SCAN", "program": "dft", "energy_above_hull_meV_per_atom": 0, "magnetic_order": "ferromagnetic", "kind_of_order_is_decided_in_this_method": false}, "notes_on_the_results": {"notes": ["Where the gap without exact exchange is narrow or closed, as it is here, HSE06's electronic permittivity can be far off.", "The remaining notes are on the crystal's structure and ground state.", "Learned potentials relaxed some other structures of this formula and put them higher, and DFT didn't calculate them, so one may still be lower.", "The magnetic order is undecided, since the lowest states are too close to rank with confidence.", "The gap depends on the order: in r²SCAN and on the same k-points, another state, with opposed spins and no net moment, has a gap that is 0.12 eV wider.", "Without a U, the gap in r²SCAN of a compound with moments on an open d shell can be several times too narrow.", "The ground state leaves out spin–orbit coupling, which is strong on Rh, and can change or remove the moments, and with them the order and any gap."]}, "run_times": {"this_property": ["HSE06 single point (8 atoms, 4×4×4 k-mesh, spin-polarised): 26 s on 16 vCPUs (AMD EPYC).", "HSE06 DFPT permittivity and Born charges with their ground state (8 atoms, 4×4×4 k-mesh, spin-polarised): 9.3 min on 16 vCPUs (Intel Xeon).", "Together these used 2.6 vCPU-hours."]}}